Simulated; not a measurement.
{"material": "amorphous Zr₅₆Nb₂₆Hf₁₈ oxide", "family": "optical oxide films and glasses", "design": {"base": "Zr", "second": "Hf", "second_percent": 18, "third": "Nb", "third_percent": 26, "fourth": null, "fourth_percent": 0}, "nominal_atomic_percent": {"Hf": 5.75, "Nb": 8.31, "O": 68.05, "Zr": 17.89}, "method": "One cell of this glass, which learned potentials quenched from the melt and DFT then relaxed. One cell's values scatter about the glass's. Springs kept the hot anions from pairing. So fast a quench leaves more disorder than a real glass has, and the composition may really crystallise or unmix. VASP then calculated the cells in r²SCAN+rVV10 at one k-point, without spin. A cell counts as relaxed if no force is over 0.15 eV/Å. A learned potential proposes how the ions follow a strain or a field, and directions in which it slides are pinned. That can leave one cell's modulus a fifth too high. The moduli are Voigt's averages, an upper bound. Neighbours are counted within 1.32 times the cation's usual distance to its three nearest anions, and their means are over the cations. The mean bond length averages each kind of bond's median. The formation energy is from the elements' crystals and molecules, whose runs had their own cutoff and k-meshes, with no correction. The electrons' responses are plain r²SCAN's. The spectrum is of independent electrons on a finer mesh, with the empty bands raised by HSE06's shift. Tauc's line is fitted where α is 30,000 to 200,000 per cm, and no gap is given where it ends well below the cells' lowest transitions. The index is at 633 nm, from ε∞ in a finite field, with that spectrum's dispersion.", "check_against_measurements": {"summary": "Against measurements on dense films and bulk glasses of oxides and oxynitrides, this method's mean error, and its root-mean-square error in a change, were: density 1% low and 5% (45 cases); Young's modulus 18% low and 21% (29 cases); index 1% high and 3% (34 cases); dielectric constant κ 3% low and 37% (76 cases); Tauc gap 13% low and 23% (31 cases, and 1 with no value). Over amorphous materials of all sorts, they were 1% high and 2% for 50 bond lengths, and 1% high and 13% for 53 coordination numbers. No formation energy or thermal conductivity was compared.", "properties": {"density": {"bar": "met", "least_change_taken_as_resolved": "12%"}, "Young's modulus": {"bar": "missed, with an error in a change of 21% (23% among films), against a bar of 11% and 64% for predicting no change", "least_change_taken_as_resolved": "26%"}, "refractive index": {"bar": "missed, with an error in a change of 4.1% among films, against a bar of 3.5% and 19% for predicting no change", "least_change_taken_as_resolved": "7%"}, "dielectric constant κ": {"bar": "missed, with an error in a change of 37% (45% among films), against a bar of 15% and 90% for predicting no change", "least_change_taken_as_resolved": "57%"}, "Tauc gap": {"bar": "missed, with an error in a change of 23%, against a bar of 9% and 39% for predicting no change", "least_change_taken_as_resolved": "26%"}, "mean bond length": {"bar": "missed, with an error in a change of 2.7% among films, against a bar of 2% and 22% for predicting no change", "least_change_taken_as_resolved": "4%"}, "mean coordination number": {"bar": "missed, with an error in a change of 13% (15% among films), against a bar of 10% and 69% for predicting no change", "least_change_taken_as_resolved": "17%"}}}, "known_limit": "In the comparison with measurements, five of nine films with much La or Zr had a calculated κ of 1.6 to 1.8 times the measured one, though two of LaLuO₃ had a third too little. So a rise in κ that comes from adding either may not be real.", "atoms_in_the_cell": {"Hf": 6, "Nb": 8, "O": 68, "Zr": 18}, "density_g_per_cm3": 6.093, "youngs_modulus_gpa": 140.173, "mean_coordination": 6.594, "mean_bond_length_angstrom": 2.103, "formation_energy_ev_per_atom": -3.47, "static_dielectric_constant": 22.659, "refractive_index": 2.211, "tauc_gap_ev": 4.467, "bulk_modulus_gpa": 120.742, "shear_modulus_gpa": 53.644, "electronic_dielectric_constant": 4.698, "hse06_gap_between_levels_at_gamma_ev": 4.522, "failures": [], "structure_from_the_learned_potential": {"cubic_cell_side_angstrom": 10.749, "positions_angstrom": {"Hf": [[2.608, 6.615, 10.273], [1.926, 1.398, 1.583], [1.128, 4.156, 3.437], [6.707, 9.574, 4.239], [10.699, 6.713, 1.747], [7.527, 2.683, 4.138]], "Nb": [[1.1, 3.754, 10.301], [9.915, 10.093, 2.293], [4.7, 9.982, 10.098], [5.805, 5.709, 10.648], [9.583, 1.609, 9.88], [4.045, 3.458, 5.643], [10.216, 3.201, 6.711], [7.112, 6.219, 4.844]], "O": [[2.086, 4.963, 9.055], [0.958, 10.261, 1.517], [7.383, 5.922, 9.588], [5.601, 3.69, 9.602], [8.571, 9.554, 5.465], [0.373, 2.662, 8.623], [8.76, 6.298, 1.206], [9.867, 3.61, 10.645], [3.276, 1.878, 4.945], [6.212, 7.19, 0.838], [0.755, 9.622, 5.467], [3.991, 5.034, 0.428], [8.969, 6.559, 5.696], [6.565, 0.286, 7.714], [4.833, 8.807, 8.524], [0.382, 4.028, 5.331], [4.002, 0.415, 8.662], [7.786, 2.1, 10.517], [6.306, 8.742, 6.307], [1.244, 7.187, 5.676], [1.495, 6.176, 3.099], [8.007, 9.892, 2.554], [2.773, 0.064, 3.158], [7.637, 8.198, 8.556], [3.958, 5.226, 6.759], [6.501, 4.381, 1.139], [9.389, 10.5, 9.092], [3.316, 0.019, 0.517], [4.861, 10.302, 4.922], [0.93, 5.596, 0.278], [1.239, 10.163, 8.611], [1.717, 7.668, 8.819], [2.88, 2.882, 7.201], [7.403, 7.674, 3.789], [3.594, 8.116, 6.344], [1.149, 2.114, 3.362], [9.743, 7.104, 9.557], [9.247, 0.562, 0.874], [8.687, 2.613, 2.578], [5.54, 10.264, 2.453], [10.068, 8.386, 7.394], [7.467, 4.77, 3.778], [10.188, 4.851, 2.586], [9.657, 8.702, 0.65], [1.555, 3.475, 1.371], [5.548, 1.18, 10.491], [8.635, 2.172, 8.209], [3.684, 2.291, 2.098], [10.343, 0.258, 3.775], [4.548, 6.211, 9.054], [9.793, 4.743, 7.724], [2.895, 2.679, 9.857], [2.723, 10.673, 6.589], [1.431, 7.923, 0.711], [3.421, 8.013, 3.275], [0.605, 1.549, 6.494], [3.876, 8.34, 0.159], [10.345, 8.26, 3.123], [6.602, 9.656, 10.637], [8.677, 2.862, 5.725], [3.018, 4.571, 4.38], [6.174, 2.03, 2.181], [6.901, 5.972, 6.893], [0.7, 1.552, 10.641], [5.476, 3.043, 4.492], [6.93, 0.825, 4.413], [5.22, 6.472, 4.983], [5.406, 2.961, 7.193]], "Zr": [[4.755, 10.152, 6.905], [10.092, 8.165, 5.153], [8.81, 6.447, 7.835], [2.954, 6.698, 4.623], [2.8, 9.153, 1.795], [4.981, 2.933, 0.76], [4.734, 1.084, 3.521], [8.176, 9.719, 7.45], [1.765, 8.77, 7.01], [2.038, 1.267, 8.247], [8.612, 4.2, 1.412], [7.969, 7.775, 10.653], [7.119, 0.479, 1.192], [1.458, 0.672, 4.846], [0.098, 8.799, 9.673], [3.88, 4.112, 8.542], [6.632, 2.122, 8.622], [5.174, 7.02, 7.193]]}}, "structure_relaxed_by_dft": {"cubic_cell_side_angstrom": 10.739, "positions_angstrom": {"Hf": [[2.615, 6.607, 10.269], [1.912, 1.389, 1.577], [1.121, 4.139, 3.429], [6.7, 9.568, 4.234], [10.693, 6.697, 1.757], [7.514, 2.68, 4.125]], "Nb": [[1.098, 3.759, 10.279], [9.91, 10.07, 2.283], [4.712, 9.976, 10.098], [5.806, 5.714, 10.632], [9.582, 1.598, 9.872], [4.029, 3.453, 5.645], [10.204, 3.187, 6.71], [7.115, 6.207, 4.818]], "O": [[2.082, 4.964, 9.039], [0.953, 10.24, 1.479], [7.378, 5.906, 9.573], [5.604, 3.709, 9.599], [8.55, 9.557, 5.454], [0.381, 2.671, 8.613], [8.755, 6.283, 1.186], [9.866, 3.579, 10.649], [3.269, 1.871, 4.938], [6.211, 7.207, 0.825], [0.743, 9.612, 5.473], [3.971, 5.053, 0.43], [8.959, 6.54, 5.676], [6.56, 0.288, 7.707], [4.851, 8.801, 8.524], [0.379, 4.013, 5.327], [3.998, 0.411, 8.67], [7.778, 2.119, 10.517], [6.303, 8.734, 6.295], [1.238, 7.179, 5.668], [1.494, 6.161, 3.097], [8.005, 9.902, 2.557], [2.753, 0.054, 3.153], [7.608, 8.181, 8.549], [3.953, 5.225, 6.736], [6.477, 4.396, 1.15], [9.393, 10.485, 9.082], [3.333, 0.019, 0.532], [4.858, 10.299, 4.92], [0.929, 5.591, 0.275], [1.231, 10.149, 8.603], [1.717, 7.663, 8.825], [2.863, 2.883, 7.197], [7.41, 7.671, 3.772], [3.594, 8.104, 6.351], [1.139, 2.102, 3.358], [9.735, 7.134, 9.543], [9.258, 0.568, 0.86], [8.661, 2.576, 2.547], [5.529, 10.264, 2.433], [10.036, 8.369, 7.358], [7.472, 4.758, 3.738], [10.17, 4.838, 2.582], [9.649, 8.686, 0.674], [1.54, 3.461, 1.364], [5.54, 1.199, 10.485], [8.64, 2.165, 8.206], [3.663, 2.278, 2.101], [10.345, 0.24, 3.769], [4.542, 6.205, 9.043], [9.792, 4.736, 7.73], [2.912, 2.694, 9.867], [2.716, 10.658, 6.593], [1.432, 7.905, 0.717], [3.423, 8.007, 3.289], [0.592, 1.535, 6.497], [3.877, 8.334, 0.159], [10.352, 8.249, 3.12], [6.617, 9.682, 10.624], [8.662, 2.852, 5.717], [3.002, 4.549, 4.366], [6.152, 2.061, 2.194], [6.902, 5.96, 6.873], [0.737, 1.52, 10.586], [5.473, 3.05, 4.511], [6.918, 0.824, 4.391], [5.226, 6.464, 4.971], [5.378, 2.944, 7.209]], "Zr": [[4.742, 10.14, 6.901], [10.067, 8.167, 5.147], [8.808, 6.436, 7.818], [2.956, 6.674, 4.628], [2.805, 9.14, 1.805], [4.947, 2.953, 0.764], [4.723, 1.094, 3.526], [8.173, 9.708, 7.454], [1.752, 8.75, 7.005], [2.033, 1.256, 8.254], [8.587, 4.197, 1.413], [7.966, 7.785, 10.641], [7.114, 0.517, 1.208], [1.458, 0.662, 4.841], [0.14, 8.794, 9.714], [3.877, 4.116, 8.529], [6.621, 2.123, 8.626], [5.191, 7.028, 7.192]]}}, "run_times": ["melt and quench on the learned potential PET-MAD-S 1.6 (with VASP's single points, to correct its pressure), 6 runs (100 to 104 atoms): 5,436 to 6,025 s each on 4 vCPUs (Intel Xeon).", "r²SCAN+rVV10 relaxation in VASP, 6 runs (100 to 104 atoms): 302 to 1,540 s each on 16 vCPUs (AMD EPYC, Intel Xeon).", "r²SCAN response to a field in VASP, 4 runs (100 to 104 atoms): 2,064 to 3,366 s each on 16 vCPUs (AMD EPYC).", "r²SCAN+rVV10 force constants in VASP, 4 runs (100 to 104 atoms): 432 to 932 s each on 16 vCPUs (AMD EPYC, Intel Xeon).", "r²SCAN+rVV10 elastic constants in VASP, 6 runs (100 to 104 atoms): 825 to 1,786 s each on 16 vCPUs (AMD EPYC, Intel Xeon).", "HSE06 levels in VASP, 4 runs (100 to 104 atoms): 222 to 403 s each on 16 vCPUs (AMD EPYC, Intel Xeon).", "r²SCAN optical spectrum in VASP, 4 runs (100 to 104 atoms): 733 to 972 s each on 16 vCPUs (AMD EPYC, Intel Xeon)."]}